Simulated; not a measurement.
{"formula": "PbPdP2O7", "space_group": "Pnma", "property": "orbital make-up of the electronic states", "method": {"name": "r²SCAN, with Löwdin's projections of the states", "program": "our DFT code", "known_error": "In our tests on 61 crystals, our DFT code and VASP agreed within 0.05 eV on a centre and 1 point on a share nine times in ten, but another choice of orbitals often changes a share by 10 to 60% of itself, and typically moves a centre by 0.1 eV, or by 0.3 for an early metal's d and 0.7 for a metal's p."}, "notes": ["Our DFT code projects the states on free atoms' orbitals, made orthogonal by Löwdin's method, and our own script averages over energy, so counts and shares are approximate.", "A shell's centre is the mean energy of the middle 80% of its filled states, over all its element's atoms, and its marks are the means around their 10% and 90% points. Its count includes its share of the bonds, so a formally empty shell has one too.", "Energies are from the valence-band top, and states are counted down to −12 eV, or −17 for Pb 6s. A shell may have gaps between its marks, so its centre is a mean and needn't be a level. Weight in a distant band can pull a mark far out, and the centre too.", "The shares of the highest filled and the lowest empty state are means over any states that are degenerate with them. Those within 0.3 eV can differ, since a flatter band nearby can outweigh that state.", "The rest of the states lies in shells that aren't named, such as most elements' outer s, or in no orbital, as between the atoms. Most metals' empty p shells aren't projected on, so their neighbours' counts and shares take in part of that weight.", "These states are calculated without spin–orbit coupling, which would split Pb 6p."], "caution": "Some of these results are doubtful; see the notes after them.", "values": {"filled_shells": {"Pb 6s": {"electrons_per_atom": 1.9, "centre_eV": -6.61, "lower_mark_eV": -9.4, "upper_mark_eV": -2.7}, "Pb 6p": {"electrons_per_atom": 0.7, "centre_eV": -5.78, "lower_mark_eV": -8.3, "upper_mark_eV": -3.2}, "Pd 4d": {"electrons_per_atom": 8.6, "centre_eV": -2.71, "lower_mark_eV": -6.6, "upper_mark_eV": -1.1}, "P 3p": {"electrons_per_atom": 1.1, "centre_eV": -7.33, "lower_mark_eV": -10.5, "upper_mark_eV": -3.9}, "O 2p": {"electrons_per_atom": 5.0, "centre_eV": -5.05, "lower_mark_eV": -8.7, "upper_mark_eV": -2.6}}, "shares_within_0.3_eV_of_the_valence_band_top_percent": {"Pd 4d": 79, "O 2p": 15, "the rest": 7}, "shares_within_0.3_eV_of_the_conduction_band_bottom_percent": {"Pd 4d": 54, "O 2p": 32, "Pb 6p": 3, "P 3p": 2, "the rest": 9}, "shares_of_the_highest_filled_state_percent": {"Pd 4d": 80, "O 2p": 15, "the rest": 6}, "shares_of_the_lowest_empty_state_percent": {"Pd 4d": 54, "O 2p": 28, "P 3p": 4, "Pb 6p": 3, "Pb 6s": 1, "the rest": 10}}, "structure": {"cell": {"a": 13.504, "b": 5.989, "c": 7.402}, "sites": [["Pb", "4c", 0.2425, 0.25, 0.2589], ["Pd", "4a", 0, 0, 0], ["P", "4c", 0.1224, 0.25, 0.715], ["P", "4c", 0.4117, 0.25, 0.823], ["O", "4c", 0.023, 0.25, 0.5956], ["O", "4c", 0.2095, 0.25, 0.5915], ["O", "4c", 0.3387, 0.25, 0.9726], ["O", "8d", 0.0949, 0.5351, 0.2083], ["O", "8d", 0.1192, 0.0375, 0.8341]], "relaxed_in": "r²SCAN", "starting_structure": "a calculated one from the Materials Project"}, "ground_state": {"method": "r²SCAN", "program": "our DFT code", "energy_above_hull_meV_per_atom": 0, "magnetic_order": "none"}, "notes_on_the_results": {"notes": ["What a shell has below the lowest energy that is counted, as in the 2s bands of N, O and F, is left out, so its count can be short. That limit may run through a band here, so the marks and centres of P 3p may depend on it.", "The remaining notes are on the crystal's structure and ground state.", "In our tests on compounds of Rh, Ir, Pd, Pt or Au with oxygen or a halogen, so narrow a gap in r²SCAN was typically 45 to 65% narrower than HSE06's, which may itself be too wide."]}, "run_times": {"this_property": ["Our DFT code, r²SCAN single point with density of states (44 atoms, 60 k-points, 320-point k-mesh for the density of states): 1.9 min on 16 vCPUs (AMD EPYC)."]}}